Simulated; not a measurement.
{"formula": "ScZrRuZn", "space_group": "F-43m", "property": "Bader charges", "method": {"name": "r²SCAN, with Bader's analysis of the density", "program": "our DFT code", "known_error": "In our tests on over 100 crystals, our DFT code's and VASP's mean charges of an element differed by 0.01 e in the median, and by about 0.3 e at most, in perchlorates, where our DFT code's match a calculation with all the electrons."}, "notes": ["A Bader charge is not an oxidation state: in a salt it's usually smaller, and in an alloy it also counts how the atoms share the space.", "Our own script averages the atoms' charges, and gives any maximum of the density on a bond between two like atoms of a non-metal or metalloid to those atoms.", "Electrons between the atoms, as in an electride, count as an atom's unless the density has a maximum there."], "values": {"mean_charges_e": {"Sc": 1.52, "Zr": 1.4, "Ru": -2.06, "Zn": -0.86}, "mean_basin_volumes_Å3": {"Sc": 10.7, "Zr": 14.8, "Ru": 26.3, "Zn": 18.6}}, "structure": {"cell": {"a": 6.555}, "sites": [["Sc", "4a", 0, 0, 0], ["Zr", "4b", 0.5, 0.5, 0.5], ["Ru", "4c", 0.25, 0.25, 0.25], ["Zn", "4d", 0.75, 0.75, 0.75]], "relaxed_in": "r²SCAN", "starting_structure": "a calculated one from the Alexandria database"}, "ground_state": {"method": "r²SCAN", "program": "our DFT code", "energy_above_hull_meV_per_atom": 84, "magnetic_order": "none"}, "run_times": {"this_property": ["Our DFT code, r²SCAN single point with Bader charges (4 atoms, 14×14×14 k-mesh): 10 s on 4 vCPUs (AMD EPYC)."]}}